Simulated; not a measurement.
{"formula": "Tl2Cu2TeO6", "space_group": "C2/m", "property": "relaxed structure and formation energy", "method": {"name": "r²SCAN", "program": "our DFT code", "known_error": "On oxides and halides in our tests, it missed measured formation enthalpies by 0.07 eV per atom and volumes by 1% on average. Its competing phases and elements may have used any of our builds. Put on one zero, their energies agreed within 0.13 meV per atom in nine of ten, but about one magnetic run in fifty ended in another state."}, "notes": ["A learned potential took the relaxation's first steps, and DFT finished it. No distortion of lower symmetry was looked for, except any that an order of spins or orbitals brings, so the crystal may be unstable against one.", "The values with spin–orbit coupling rest on a further run, with no atom moved and the spins started along c. All the others leave it out. In our tests on six compounds, our DFT code and VASP differed by 0.01 eV per atom on average in the coupling's effect on the formation energy.", "The hull is built from a list of measured and predicted phases of these elements, in the same method. Most of those were relaxed by a learned potential and then loosely by DFT, which in a few left the potential's cell as it was.", "In our tests the cohesive energies of 22 transition metals missed by 0.4 eV per atom on average, and a compound carries its elements' errors in proportion.", "Without spin–orbit coupling, which lowers free atoms of Tl, Pb, Bi and Po, the cohesive energy is too high.", "A label such as O1 counts that element's sites, in the structure's order.", "The formation energy is relative to hcp Tl, fcc Cu, trigonal Te and O₂ molecules.", "Our list of phases has no other structure of this formula, so none was compared.", "r²SCAN binds monovalent Cu in oxides too weakly against divalent Cu and the metal, by about 0.1 eV for each Cu atom in our test against measurement. So it makes Cu₂O unstable against CuO and Cu, though the real one is stable.", "r²SCAN can choose the wrong magnetic order, or give one to a crystal that really has none."], "caution": "Some of these results are doubtful; see the notes after them.", "values": {"formation_energy_eV_per_atom": -0.868, "energy_above_hull_meV_per_atom": 54, "cohesive_energy_eV_per_atom": 3.71, "band_gap_eV": 1.4, "gap_is_direct": false, "least_direct_gap_eV": 1.59, "density_g_per_cm3": 7.56, "volume_Å3_per_atom": 15.17, "magnetic_order": "antiferromagnetic", "kind_of_order_is_decided_in_this_method": true, "net_moment_μB_per_formula_unit": 0.0, "formation_energy_with_spin_orbit_eV_per_atom": -0.833, "band_gap_with_spin_orbit_eV": 1.35, "dimensions_of_bonding": 3, "is_polar": false, "nearest_neighbours_Å": {"Te–O": 1.93, "Cu–O": 1.97, "Tl–O": 2.68}, "neighbours": {"Tl": "6 O (2 at 2.68, 2 at 2.85 and 2 at 2.97 Å) and 3 Tl (2 at 3.16 and 1 at 3.21 Å)", "Cu": "6 O (2 at 1.97, 2 at 1.99 and 2 at 2.63 Å)", "Te": "6 O (4 at 1.93 and 2 at 2.01 Å) [TeO₆ octahedron, angles 84 to 96°]", "O1": "2 Cu at 1.99 Å, 1 Te at 2.01 Å and 2 Tl at 2.97 Å", "O2": "1 Te at 1.93 Å, 2 Cu at 1.97 and 2.63 Å and 2 Tl at 2.68 and 2.85 Å"}, "shortest_distances_of_other_pairs_Å": {"Cu–Cu": 2.91, "Cu–Te": 2.92, "Tl–Cu": 3.61}, "lowest_mixture_of_other_formulas": [{"formula": "Tl2TeO4", "space_group": "C2/c", "share_of_atoms": 0.636, "formation_energy_eV_per_atom": -1.008, "structure_is_from": "our own calculations"}, {"formula": "CuO", "space_group": "C2/c", "share_of_atoms": 0.364, "formation_energy_eV_per_atom": -0.771, "structure_is_from": "the Materials Project"}], "energy_above_that_mixture_meV_per_atom": 54}, "structure": {"cell": {"a": 5.858, "b": 8.758, "c": 7.054, "beta": 112.79}, "sites": [["Tl", "4g", 0, 0.183, 0], ["Cu", "4h", 0, 0.3339, 0.5], ["Te", "2c", 0, 0, 0.5], ["O", "4i", 0.2565, 0, 0.3769], ["O", "8j", 0.1804, 0.1635, 0.6784]], "relaxed_in": "r²SCAN", "before_relaxation": {"source": "a calculated one, made by putting other elements into a structure from the Materials Project or the Crystallography Open Database and relaxing it with the learned potential PET-OMat", "space_group": "C2/m", "cell": {"a": 6.04, "b": 8.841, "c": 7.144, "beta": 113.42}, "sites": [["Tl", "4g", 0, 0.1855, 0], ["Cu", "4h", 0, 0.334, 0.5], ["Te", "2c", 0, 0, 0.5], ["O", "4i", 0.2579, 0, 0.381], ["O", "8j", 0.1735, 0.1645, 0.6822]]}}, "notes_on_the_results": {"notes": ["Through its 6 O, Tl shares edges with 3 Tl, 4 Cu and 2 Te, and corners with 4 Cu and 2 Te. Through its 6 O, Cu shares edges with 4 Tl, 3 Cu and 3 Te, and corners with 4 Tl. Through its 6 O, Te shares edges with 4 Tl and 6 Cu, and corners with 4 Tl.", "The band gap is indirect, from a point near k = (0.14, 0.02, 0.15) to a point near k = (0.25, 1, 0). The least direct gap lies at a point near k = (0.29, 0.96, −0.17). Here k is in the reciprocal axes of the conventional cell.", "Without a U, the gap in r²SCAN of a compound with moments on an open d shell can be several times too narrow."]}, "run_times": {"relaxation_and_ground_state": ["The learned potential PET-MAD, first guess at the structure, which DFT may not use (11 atoms): 12 s on 4 vCPUs (AMD EPYC).", "Our DFT code, r²SCAN single point, 3 runs (spin-polarised): from 3 s (11 atoms, 63 k-points) to 3 s (11 atoms, 336 k-points) on one H100 GPU, summing to 9 s.", "Our DFT code, r²SCAN single point, 12 runs (light settings): from 7 s (11 atoms, 63 k-points, spin-polarised) to 35 s (22 atoms, 48 k-points, spin-polarised) on 4 vCPUs, summing to 3.5 min.", "Our DFT code, r²SCAN single point, 5 runs (22 atoms, spin-polarised, light settings): from 4 s (45 k-points) to 14 s (48 k-points) on 16 vCPUs, summing to 37 s.", "Our DFT code, r²SCAN relaxation (11 atoms, 120 k-points, spin-polarised, 7 steps): 4 s on one H100 GPU.", "Our DFT code, r²SCAN relaxation, 3 runs (11 atoms, spin-polarised): from 10 s (63 k-points, 6 steps) to 52 s (245 k-points, 2 steps) on 16 vCPUs (Intel Xeon), summing to 74 s.", "Our DFT code, r²SCAN single point with band energies (11 atoms, 245 k-points, bands at 115 k-points, spin-polarised): 22 s on 16 vCPUs (Intel Xeon).", "Our DFT code, r²SCAN single point with band energies (11 atoms, 245 k-points, bands at 68 k-points, spin-polarised): 68 s on 4 vCPUs (Intel Xeon Platinum 8488C).", "Our DFT code, r²SCAN single point with band energies, 2 runs (11 atoms, spin-polarised): 3 s (45 k-points, bands at 14 k-points) and 3 s (245 k-points, bands at 17 k-points) on one H100 GPU.", "Our DFT code, r²SCAN+SOC single point with band energies (11 atoms, 45 k-points, bands at 14 k-points): 3.9 min on 4 vCPUs (Intel Xeon Platinum 8488C).", "Together these used 70 vCPU-minutes and 20 s of an H100."]}}